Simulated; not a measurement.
{"formula": "K2TlUBr8", "space_group": "P2/m", "property": "band gap", "method": {"name": "HSE06, without phonons or spin–orbit coupling", "program": "dft", "known_error": "We have no test on such magnets, and in our tests on four magnetic dioxides of actinides HSE06 missed the measured gap by 0.3 eV on average."}, "notes": ["Whether the gap is direct is judged in the zone of the magnetic cell, which is twice as large as the crystal's primitive cell and folds its bands.", "Spin–orbit coupling, which is left out, may narrow or close this gap.", "In our tests on 202 insulators with thallium, it took 0.15 eV off the gap in the median, and up to 1.0.", "The remaining notes are on the crystal's structure and ground state.", "The ground state's moments on uranium are the spins alone, without the orbital moments that spin–orbit coupling brings. The real moments on uranium, and their order, may be quite different, or they may vanish.", "r²SCAN+U can choose the wrong magnetic order, or give one to a crystal that really has none."], "caution": "The crystal's structure or ground state is in some doubt; see the notes after the results.", "structure": {"cell": {"a": 7.128, "b": 9.417, "c": 7.043, "beta": 93.85}, "sites": [["K", "2i", 0, 0.2515, 0], ["Tl", "1g", 0.5, 0, 0.5], ["U", "1h", 0.5, 0.5, 0.5], ["Br", "2m", 0.2691, 0, 0.1636], ["Br", "2n", 0.2828, 0.5, 0.16], ["Br", "4o", 0.2746, 0.2798, 0.6313]], "relaxed_in": "r²SCAN+U (U = 1 eV on uranium)", "starting_structure": "a calculated one from the Alexandria database"}, "values": {"band_gap_eV": 0.88, "gap_type": "indirect", "least_direct_gap_eV": 1.07, "band_gap_with_spin_orbit_eV": null, "sizes_of_the_largest_moments_within_atomic_spheres_μB": {"U": 1.93, "Br": 0.22, "Tl": 0.2}}, "ground_state": {"method": "r²SCAN+U", "program": "dft", "energy_above_hull_meV_per_atom": 89, "band_gap_eV": 0.37, "band_gap_with_spin_orbit_eV": 0.35, "magnetic_order": "antiferromagnetic"}, "notes_on_the_results": {"notes": ["HSE06 with spin–orbit coupling isn't set up here for magnets. The change that the coupling makes in r²SCAN+U would leave a gap of 0.86 eV, but what it does to this partly filled shell there needn't hold in HSE06.", "The remaining notes are on the crystal's structure and ground state.", "The crystal's relaxation moved far from the starting structure.", "The ground state's band edges with spin–orbit coupling were looked for only at likely k-points, since a full search ended in a higher state. So its gap with that may be too wide."]}, "run_times": {"this_property": ["HSE06 single point with band energies, 2 runs (24 atoms, 8 k-points, bands at 6 k-points, spin-polarised): 10 to 25 min each on 32 vCPUs.", "PBEsol+U single point, 2 runs (24 atoms, 4 k-points, spin-polarised): 13 to 98 s each on 4 vCPUs (AMD EPYC).", "PBEsol+U search for the lowest filling of the orbitals (24 atoms, 4 k-points, spin-polarised, light settings): 1.8 min on 4 vCPUs (AMD EPYC).", "Together these used 19 vCPU-hours."]}}